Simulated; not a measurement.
{"formula": "BaTmNpO6", "space_group": "P-31c", "property": "refractive index and optical absorption", "method": {"name": "r²SCAN by independent particles, moved to HSE06's gap, without excitons, local fields, phonons or spin–orbit coupling", "program": "our DFT code", "known_error": "We have no test with 4f electrons held in the core, and in our tests on 54 other crystals with direct gaps over 1.2 eV, it missed the refractive index measured below the gap by 3% on average."}, "notes": ["The onsets share the error of HSE06's gap. In our three tests on gaps that end in an empty f level, HSE06 without spin–orbit coupling lay 0 to 1.1 eV above the measured optical gap.", "The remaining notes are on the crystal's structure and ground state.", "Tm is calculated as trivalent, with its 4f electrons held in the core, so their moment and levels are left out. Its PAW file is pslibrary's, regenerated with an added f projector that was set by agreement with VASP.", "Tm's empty 4f level may really lie below the conduction band, and narrow the gap.", "Where empty 5f levels set the gap, that in r²SCAN can be far narrower than a hybrid functional's, and we haven't tested it against measurement.", "With spin–orbit coupling a gap in r²SCAN is usually too narrow, so it needn't be nearer the real one than the gap without.", "The ground state's values with spin–orbit coupling are our DFT code's without it, plus the changes that VASP finds in r²SCAN, since our DFT code can't add it with our PAW files that hold 4f electrons in the core."], "caution": "Some of these results are doubtful; see the notes after them.", "structure": {"cell": {"a": 5.759, "c": 10.93}, "sites": [["Ba", "2b", 0, 0, 0], ["Tm", "2c", "1/3", "2/3", 0.25], ["Np", "2d", "2/3", "1/3", 0.25], ["O", "12i", 0.0251, 0.3908, 0.6495]], "relaxed_in": "r²SCAN", "starting_structure": "a calculated one from the Alexandria database"}, "values": {"refractive_index_at_long_wavelengths": 1.96, "electronic_permittivity": 3.85, "refractive_index_at_589_nm": 2.02, "refractive_index_at_589_nm_by_polarisation": {"across c": 2.07, "along c": 1.94}, "birefringence_at_long_wavelengths": 0.118, "birefringence_at_589_nm": 0.132, "abbe_number": 20, "onset_of_direct_absorption_at_1_per_μm_eV": 3.25, "onset_above_band_gap_eV": 0.06, "onset_of_direct_absorption_at_10_per_μm_eV": 4.18, "direct_absorption_at_589_nm_per_μm": 0, "efficiency_of_an_ideal_solar_cell_0.5_μm_thick_by_direct_absorption_percent": 2.1}, "ground_state": {"method": "r²SCAN", "program": "our DFT code", "energy_above_hull_meV_per_atom": 88, "magnetic_order_without_4f_moments": "none"}, "notes_on_the_results": {"notes": ["Every transition is moved up by 1.66 eV, which makes the least direct gap 3.19 eV, as in HSE06. That is also its band gap.", "The transition across r²SCAN's least direct gap, at Γ, is forbidden or nearly so: its Kane energy 2|p|²/m is under 0.01 eV. No transition at that point up to 3.0 eV higher has a mean Kane energy of 1 eV.", "The polarisations' onsets lie close together: their spread, from where one reaches 1 per μm to where all do, is 0.04 eV.", "Up to 10 eV, the mean ε₂, smoothed by 0.1 eV, has peaks of 0.32 at 3.4 eV, 3.9 at 4.7 eV, 5.6 at 7.5 eV and 5.4 at 8.8 eV.", "Sunlight (AM1.5G) offers 1.1 mA/cm² above the band gap of 3.19 eV, of which a film 500 nm thick on a mirror, with no reflection at its front, absorbs 0.8. With only the radiative loss of a perfect absorber with that gap, a film's efficiency would be 2.1%. That is as uncertain as the absorption near the edge.", "The shift exceeds the gap that it corrects, so the strength of the absorption near the edge is uncertain. With an empty 5f shell, the real absorption can begin far under HSE06's gap. UO₃'s begins about 1 eV under it (Wei et al., Chem. Sci. 16, 6744, 2025), and uranyl salts absorb from 2.5 eV (Skrodzki et al., Sci. Rep. 8, 11629, 2018), though our HSE06 gives UO₂F₂ a gap of 5.0 eV. If p, d or f levels of Np form a band edge, spin–orbit coupling mixes them, which can brighten a weak or forbidden transition, though not one that parity forbids. The 4f electrons of Tm are held in the core, so every transition from or to them is missing, and the real crystal can absorb light below these onsets. r²SCAN misplaces the f levels of Np, so the transitions from or to them are unreliable.", "Spin–orbit coupling, which is left out, narrows the least direct gap by an estimated 0.33 eV, and may move the onsets by as much. A solar cell's efficiency could be far from this one.", "The remaining notes are on the crystal's structure and ground state.", "The ground state's band edges weren't searched for again with spin–orbit coupling, so its gap with that may be too wide."]}, "run_times": {"this_property": ["Our DFT code, HSE06 single point with band energies (18 atoms, 48 k-points, bands at 3 k-points): 6.2 min on 16 vCPUs (Intel Xeon).", "Our DFT code, r²SCAN single point with independent-particle optics, 2 runs (18 atoms, 75 k-points): 27 s (1 k-point for the optics, 72 empty bands) and 10 min (107 empty bands, k·p interpolation between the k-points) on 4 vCPUs (Intel Xeon).", "Together these used 2.4 vCPU-hours."]}}